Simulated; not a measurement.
{"material": "amorphous SiO₂/largely crystalline HfO₂ with an oxide layer of 75% La and 25% Sn", "family": "dipole layers between amorphous silica and largely crystalline hafnia", "design": {"dopant": "Sn", "codopant": "La", "share": 75}, "added_cations_1e14_per_cm2": {"La": 5.44, "Sn": 1.81}, "method": "Learned potentials made this structure. NEP89 quenched the two films, and PET-MAD relaxed them, and then, with every mass set to 25 u, melted the middle of the stack at 5000 K, held it at 3200 K for 4.5 ps, cooled it to 1400 K in 9 ps and then to 100 K, and relaxed it. r²SCAN at 500 eV (PAW, Γ point, dipole correction) then relaxed it for up to 12 steps, towards 0.12 eV/Å. Atoms tagged 0 stayed where the potentials put them, and those tagged 2 moved as one body. The undoped stacks' and crystalline oxides' values were calculated beforehand in the DFT code, with the same PAW files. A threshold shift is the vacuum step of a blank, which is the same stack with a layer of HfO₂, less this stack's.", "check_against_measurements": "This method missed its check: for six elements, differences between mean shifts were 0.32 V off, where 0.25 was allowed and predicting no change gives 0.44. That supports a large change's direction, and not its size. The other quantities are unchecked. No measured shift was compared for Sn.", "limits": "There is no silicon channel, gate metal or fixed charge, and the layer was put at the interface by hand. The potentials have no explicit long-range electrostatics. PET-MAD's energies favour large dipoles more than r²SCAN's do, so it probably exaggerates differences between layers. The slab's free faces can set its gap. The melt's height is fixed by an assumed volume for each oxide, which the added thickness mostly repeats.", "note": "This is one small glass. Its step scatters from glass to glass by 0.6 to 1.2 V, depending on the layer, so only the mean of many is a prediction. A state's shares are as the DFT code divides it among the atoms, and another division would give other shares.", "zero_of_the_shifts": "The blank only adds HfO₂ to HfO₂, which should shift nothing, yet its vacuum step lies 0.26 ± 0.05 V from that of the stack with no layer, for an unknown cause. So the zero of these shifts is unsure by about that much, and those from the blank were mostly more negative than the measured ones.", "threshold_shift_of_all_cells_V": {"mean": -0.511, "standard_error": 0.065, "cells": 123, "mean_from_the_stack_with_no_layer": -0.237}, "r2SCAN": {"vacuum_step_hafnia_less_silica_eV": -1.145, "slab_gap_eV": 3.226, "highest_filled_state_shares": {"Si": 0.0, "O": 0.91, "Hf": 0.02, "La": 0.07, "Sn": 0.0}, "lowest_empty_state_shares": {"Si": 0.01, "O": 0.56, "Hf": 0.13, "La": 0.03, "Sn": 0.27}, "threshold_shift_V": -0.103, "largest_force_left_eV_per_angstrom": 0.104, "dopants": {"La": {"effective_coordination_number": 5.0, "oxygen_bond_angstrom": 2.387, "share_of_its_oxygens_on_Si": 0.24, "share_of_its_oxygens_on_Hf": 0.67}, "Sn": {"effective_coordination_number": 5.05, "oxygen_bond_angstrom": 2.04, "share_of_its_oxygens_on_Si": 0.09, "share_of_its_oxygens_on_Hf": 0.91}}, "Si_O_Si_bridges": 45, "oxygens_on_one_Si": 6, "O_O_bonds": 0}, "structure_from_the_learned_potentials": {"cell_angstrom": [10.5, 10.5, 30.0], "elements": "Si O O O O O O Si O Si O O Si O Si Si O O O O O O O Si O Si Si Si O Si O O Si O Si O O O Si Si O O O O O O Si Si O O O O O O Si Si O O O O O Si Si O O O O Si O Si O Si Hf O O Hf O O Hf Hf Hf O O Hf O O Hf O O O O O O Hf Hf O O Hf O O O O O O O O Hf O O Hf O O Hf Hf O O Hf O O O O O O Hf O Hf O O O Hf O O O Hf Hf Hf Hf O O O O O Hf Hf La Sn La O O O Sn La O O La O La O O O O O O La O", "tags": "111010101010111010011001010101100011111010010110000111001101001101000001211112221112221121212212111211121112221221221211222121111212212121212222111111111111111111111", "positions_angstrom": [[6.925, 2.559, 13.767], [2.405, 10.084, 11.504], [8.275, 3.509, 13.612], [4.388, 4.452, 6.369], [9.317, 5.743, 13.151], [7.135, 4.186, 6.302], [2.223, 2.182, 12.188], [8.097, 5.47, 6.678], [6.997, 1.648, 12.46], [2.338, 1.19, 6.114], [6.311, 1.195, 10.096], [5.652, 2.505, 7.747], [5.672, 6.285, 9.322], [7.086, 6.483, 10.099], [9.123, 4.35, 12.419], [0.326, 8.301, 8.739], [8.412, 8.148, 11.992], [5.387, 7.601, 8.347], [7.51, 8.94, 7.28], [6.33, 9.648, 11.883], [4.399, 5.638, 12.946], [2.685, 3.723, 8.082], [7.8, 0.941, 7.871], [1.439, 3.43, 11.421], [9.202, 10.196, 5.725], [6.045, 0.701, 11.603], [0.176, 9.542, 6.056], [3.513, 5.946, 11.631], [9.549, 5.746, 5.977], [3.086, 1.042, 11.371], [9.706, 6.276, 10.492], [5.148, 8.707, 6.085], [6.307, 1.23, 8.518], [0.181, 9.492, 7.67], [1.916, 8.565, 11.221], [5.576, 3.455, 13.806], [9.591, 8.605, 9.721], [4.437, 6.026, 10.31], [8.39, 5.521, 9.874], [5.132, 10.328, 6.341], [7.1, 1.71, 15.108], [1.743, 5.409, 6.141], [5.978, 4.854, 8.583], [2.373, 4.773, 11.439], [0.517, 6.892, 7.948], [3.304, 1.59, 9.849], [4.622, 4.705, 14.256], [0.481, 6.482, 6.374], [0.49, 7.967, 5.589], [2.345, 2.781, 5.656], [3.814, 0.568, 5.796], [6.616, 7.643, 13.76], [1.7, 8.413, 9.619], [0.065, 3.606, 12.231], [2.765, 4.144, 6.511], [6.256, 7.944, 7.016], [8.326, 4.279, 10.962], [8.039, 9.825, 13.951], [8.501, 5.274, 8.253], [4.524, 0.994, 12.068], [6.557, 0.323, 5.678], [7.849, 10.387, 6.609], [7.283, 8.806, 12.911], [0.901, 3.577, 16.196], [1.267, 0.123, 5.484], [1.14, 2.886, 9.902], [5.297, 0.058, 7.967], [2.272, 2.344, 8.827], [1.971, 1.234, 7.697], [5.749, 4.013, 7.193], [7.004, 6.656, 6.398], [9.656, 7.783, 11.129], [9.971, 2.24, 24.081], [4.534, 7.52, 20.572], [7.145, 4.032, 20.865], [0.422, 5.74, 20.352], [9.642, 2.352, 18.694], [3.573, 3.989, 24.507], [2.131, 7.487, 22.986], [4.722, 5.737, 24.074], [3.086, 4.045, 19.139], [7.961, 8.356, 16.347], [4.602, 3.876, 20.453], [9.969, 5.739, 24.089], [5.971, 5.738, 22.489], [6.013, 0.487, 24.455], [0.487, 2.258, 20.384], [9.832, 3.951, 20.694], [8.821, 7.49, 24.516], [5.26, 9.744, 15.565], [8.825, 0.496, 24.515], [1.857, 0.42, 20.826], [8.822, 3.988, 24.511], [4.72, 9.234, 24.079], [0.41, 9.217, 20.344], [0.721, 9.232, 22.504], [4.295, 9.158, 18.667], [8.401, 0.532, 19.04], [1.773, 9.188, 18.791], [0.764, 3.991, 24.454], [7.013, 7.482, 20.744], [2.047, 2.26, 18.998], [9.865, 7.487, 20.46], [3.249, 9.236, 22.692], [9.838, 0.543, 20.557], [7.065, 2.303, 18.87], [3.612, 9.254, 16.448], [8.5, 2.24, 22.692], [0.765, 0.489, 24.454], [7.386, 7.489, 22.982], [3.147, 0.618, 17.141], [3.573, 7.487, 24.506], [9.972, 9.238, 24.091], [5.685, 5.828, 20.436], [8.499, 9.241, 22.705], [3.245, 5.738, 22.69], [7.162, 10.101, 15.699], [0.728, 2.238, 22.498], [1.861, 4.037, 20.849], [4.616, 0.7, 20.199], [0.719, 5.742, 22.502], [3.252, 2.236, 22.697], [6.014, 3.994, 24.454], [5.882, 2.258, 20.459], [3.574, 0.485, 24.51], [5.728, 9.268, 20.307], [9.634, 5.507, 18.715], [7.1, 0.516, 20.864], [3.053, 7.391, 17.008], [7.387, 0.49, 22.987], [1.858, 7.433, 20.776], [8.498, 5.74, 22.701], [6.013, 7.484, 24.45], [8.417, 3.981, 19.186], [7.384, 3.99, 22.982], [3.102, 7.449, 19.082], [4.72, 2.237, 24.086], [6.996, 9.508, 18.823], [5.974, 2.244, 22.504], [1.821, 5.651, 18.766], [0.763, 7.49, 24.464], [5.974, 9.233, 22.497], [2.135, 3.987, 22.981], [2.136, 0.486, 22.983], [9.303, 2.565, 16.077], [5.764, 4.617, 17.266], [1.574, 5.727, 16.087], [7.701, 4.264, 16.831], [5.467, 5.479, 15.467], [8.468, 0.516, 16.975], [2.972, 0.383, 19.096], [8.063, 6.378, 14.951], [4.296, 3.361, 17.597], [6.858, 5.509, 18.792], [2.302, 1.972, 15.327], [0.28, 1.024, 15.333], [10.492, 9.365, 16.099], [0.49, 8.243, 11.934], [3.193, 4.24, 14.806], [10.282, 7.0, 15.838], [9.715, 9.437, 18.633], [2.915, 7.441, 11.797], [4.389, 5.764, 18.725], [8.352, 7.517, 18.583], [2.13, 9.455, 15.246]]}, "structure_after_r2SCAN": {"cell_angstrom": [10.5, 10.5, 30.0], "elements": "Si O O O O O O Si O Si O O Si O Si Si O O O O O O O Si O Si Si Si O Si O O Si O Si O O O Si Si O O O O O O Si Si O O O O O O Si Si O O O O O Si Si O O O O Si O Si O Si Hf O O Hf O O Hf Hf Hf O O Hf O O Hf O O O O O O Hf Hf O O Hf O O O O O O O O Hf O O Hf O O Hf Hf O O Hf O O O O O O Hf O Hf O O O Hf O O O Hf Hf Hf Hf O O O O O Hf Hf La Sn La O O O Sn La O O La O La O O O O O O La O", "tags": "111010101010111010011001010101100011111010010110000111001101001101000001211112221112221121212212111211121112221221221211222121111212212121212222111111111111111111111", "positions_angstrom": [[6.849, 2.642, 13.738], [2.36, 10.12, 11.507], [8.21, 3.577, 13.607], [4.388, 4.452, 6.369], [9.273, 5.793, 13.129], [7.135, 4.186, 6.302], [2.188, 2.217, 12.178], [8.097, 5.47, 6.678], [6.943, 1.727, 12.438], [2.338, 1.19, 6.114], [6.279, 1.264, 10.09], [5.652, 2.505, 7.747], [5.647, 6.285, 9.311], [7.048, 6.478, 10.112], [9.09, 4.388, 12.416], [0.326, 8.301, 8.739], [8.394, 8.218, 11.986], [5.387, 7.601, 8.347], [7.51, 8.94, 7.28], [6.321, 9.71, 11.819], [4.413, 5.676, 12.819], [2.685, 3.723, 8.082], [7.8, 0.941, 7.871], [1.398, 3.454, 11.396], [9.202, 10.196, 5.725], [6.008, 0.761, 11.589], [0.176, 9.542, 6.056], [3.464, 5.973, 11.556], [9.549, 5.746, 5.977], [3.056, 1.069, 11.378], [9.67, 6.294, 10.494], [5.148, 8.707, 6.085], [6.307, 1.23, 8.518], [0.181, 9.492, 7.67], [1.889, 8.596, 11.216], [5.506, 3.537, 13.782], [9.58, 8.604, 9.706], [4.347, 6.032, 10.21], [8.362, 5.531, 9.874], [5.132, 10.328, 6.341], [6.975, 1.787, 15.074], [1.743, 5.409, 6.141], [5.978, 4.854, 8.583], [2.312, 4.81, 11.401], [0.517, 6.892, 7.948], [3.295, 1.604, 9.856], [4.533, 4.791, 14.164], [0.481, 6.482, 6.374], [0.49, 7.967, 5.589], [2.345, 2.781, 5.656], [3.814, 0.568, 5.796], [6.538, 7.692, 13.683], [1.691, 8.442, 9.615], [0.031, 3.639, 12.22], [2.765, 4.144, 6.511], [6.256, 7.944, 7.016], [8.301, 4.289, 10.956], [7.946, 9.879, 13.951], [8.501, 5.274, 8.253], [4.49, 1.022, 12.083], [6.557, 0.323, 5.678], [7.849, 10.387, 6.609], [7.233, 8.866, 12.875], [0.76, 3.796, 16.127], [1.267, 0.123, 5.484], [1.12, 2.886, 9.883], [5.297, 0.058, 7.967], [2.272, 2.344, 8.827], [1.971, 1.234, 7.697], [5.749, 4.013, 7.193], [7.004, 6.656, 6.398], [9.626, 7.804, 11.126], [9.705, 2.411, 24.018], [4.274, 7.677, 20.519], [6.888, 4.198, 20.81], [0.175, 5.907, 20.286], [9.404, 2.515, 18.648], [3.307, 4.16, 24.444], [1.865, 7.659, 22.922], [4.456, 5.908, 24.01], [2.828, 4.222, 19.049], [7.754, 8.437, 16.329], [4.346, 4.024, 20.358], [9.703, 5.91, 24.026], [5.705, 5.909, 22.425], [5.747, 0.658, 24.392], [0.244, 2.421, 20.319], [9.581, 4.106, 20.652], [8.555, 7.662, 24.453], [5.115, 9.863, 15.508], [8.559, 0.667, 24.452], [1.615, 0.588, 20.759], [8.556, 4.159, 24.448], [4.454, 9.406, 24.016], [0.167, 9.374, 20.289], [0.455, 9.404, 22.441], [4.041, 9.323, 18.633], [8.162, 0.686, 18.997], [1.518, 9.362, 18.706], [0.498, 4.162, 24.39], [6.75, 7.642, 20.674], [1.808, 2.415, 18.918], [9.62, 7.648, 20.431], [2.983, 9.407, 22.628], [9.593, 0.717, 20.516], [6.816, 2.473, 18.804], [3.457, 9.406, 16.382], [8.234, 2.412, 22.628], [0.499, 0.661, 24.391], [7.12, 7.661, 22.919], [2.981, 0.767, 17.08], [3.307, 7.659, 24.443], [9.706, 9.41, 24.028], [5.424, 5.986, 20.371], [8.233, 9.413, 22.641], [2.979, 5.909, 22.627], [7.014, 10.198, 15.67], [0.462, 2.41, 22.435], [1.614, 4.207, 20.768], [4.362, 0.874, 20.13], [0.453, 5.914, 22.439], [2.986, 2.408, 22.634], [5.748, 4.166, 24.391], [5.631, 2.423, 20.399], [3.308, 0.657, 24.447], [5.473, 9.432, 20.244], [9.374, 5.672, 18.688], [6.843, 0.685, 20.804], [2.867, 7.554, 16.945], [7.121, 0.662, 22.924], [1.607, 7.617, 20.712], [8.232, 5.912, 22.638], [5.747, 7.655, 24.387], [8.174, 4.138, 19.151], [7.118, 4.162, 22.919], [2.857, 7.605, 19.02], [4.454, 2.409, 24.023], [6.732, 9.686, 18.758], [5.708, 2.415, 22.44], [1.573, 5.834, 18.697], [0.497, 7.661, 24.4], [5.708, 9.405, 22.434], [1.869, 4.158, 22.918], [1.87, 0.658, 22.92], [9.156, 2.707, 16.084], [5.563, 4.729, 17.19], [1.472, 5.924, 15.876], [7.5, 4.407, 16.75], [5.29, 5.601, 15.397], [8.295, 0.641, 16.95], [2.726, 0.545, 19.024], [7.977, 6.47, 14.929], [4.026, 3.541, 17.47], [6.6, 5.633, 18.726], [2.158, 2.157, 15.303], [0.142, 1.188, 15.352], [10.36, 9.516, 16.11], [0.467, 8.257, 11.919], [3.068, 4.346, 14.632], [10.148, 7.179, 15.775], [9.462, 9.586, 18.62], [2.889, 7.469, 11.781], [4.135, 5.923, 18.675], [8.096, 7.671, 18.563], [1.992, 9.598, 15.176]]}, "run_times": ["melt and quench of 2 cells with the learned potential PET-MAD, 64 runs (165 atoms): 2,073 to 5,273 s each on 4 vCPUs (AMD EPYC, Intel Xeon).", "r²SCAN relaxation, 128 runs (165 atoms): 131 to 2,076 s each on 16 vCPUs (AMD EPYC, Intel Xeon).", "HSE06 single point, 4 runs (165 atoms): 405 to 463 s each on 16 vCPUs (AMD EPYC)."]}